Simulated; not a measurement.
{"formula": "Sm2Ti2O5S2", "space_group": "I4/mmm", "property": "point defect", "of": {"defect": "Zr on Sm's site"}, "method": {"name": "HSE06 supercell at one k-point, with the atoms held where r²SCAN left them after a search in PBEsol, and corrected for its size", "program": "VASP 6.6.1, with our DFT code for the band gap and the permittivities, and pydefect 0.10.1 for the correction"}, "notes": ["Charges from +1 to −1 were calculated, in a supercell of 99 atoms whose images lie 11.4 Å apart. There, at one mean-value k-point, away from Γ, VASP relaxed ten defect structures with PBEsol, and then, with r²SCAN, the best at each charge that the defect held. A relaxation stops, often at its first step in the second functional, once it is predicted to gain under 4 meV more in the first or 8 meV in the second, and that gain is counted. One that runs out of steps may have up to 50 meV left. The size correction (after Kumagai and Oba) uses a static permittivity of 24 to 59 by axis.", "Only the nearest neighbours are listed, so longer bonds may be left out.", "A shallow level's depth isn't the hybrid's own, since the model takes its mass and permittivity from the study in r²SCAN.", "The remaining notes are on the crystal's structure and ground state.", "Sm is calculated as trivalent, with its 4f electrons held in the core, so their moment and levels are left out. Its PAW file is pslibrary's, regenerated with an added f projector that was set by agreement with VASP.", "Sm's empty 4f level may really lie below the conduction band, and narrow the gap.", "The gap in r²SCAN is typically 20 to 30% too narrow, by our tests."], "caution": "Some of these results are doubtful; see the notes after them.", "structure": {"cell": {"a": 3.816, "c": 23.136}, "sites": [["Sm", "4e", 0, 0, 0.3344], ["Ti", "4e", 0, 0, 0.0776], ["O", "2a", 0, 0, 0], ["O", "8g", 0, 0.5, 0.0972], ["S", "4e", 0, 0, 0.2038]], "relaxed_in": "r²SCAN", "starting_structure": "a measured one from the Crystallography Open Database"}, "values": {"host_band_gap_eV": 1.98, "stable_charges": [1, 0], "transition_levels": [{"charges": "+1/0", "above_valence_band_eV": 1.98, "below_conduction_band_eV": 0.0, "kind": "shallow donor"}]}, "ground_state": {"method": "r²SCAN", "program": "our DFT code", "energy_above_hull_meV_per_atom": 0, "magnetic_order_without_4f_moments": "none"}, "notes_on_the_results": {"notes": ["VASP then ran HSE06 on two of the defect's structures and on the perfect cell, with the atoms held. Those are the states that were stable in r²SCAN or might become so, with any other spin that lay lowest in PBEsol but that neither of the two could hold, and the hybrid hasn't tested any other charge. The valence-band top is the perfect cell's highest level, moved by r²SCAN's step from its k-point to the true top, and the gap of 2.0 eV is HSE06's by our DFT code. The 4f electrons of Sm are held in the core, so any band edge, level or trapping that they would bring is left out.", "As the Fermi level rises through the gap, the defect's charge goes from +1 to 0. (+1/0) is shallow: no deeper state of its electron was found, and a hydrogen-like model with a calculated band mass of 0.88 free-electron masses binds it by under 0.01 eV. No negative state was found to be stable in the gap.", "Counting from the valence-band top, the study from r²SCAN's energies, in the same gap, has (+1/0) shallow, under 0.01 eV from the conduction-band bottom by a hydrogen-like model.", "At a charge of +1, it has 4 O at 2.27 Å and 5 S at 2.76 to 3.07 Å, where Sm had 4 O at 2.48 Å and 5 S at 2.84 to 3.02 Å.", "In HSE06 some of the charge is in a band at a charge of 0, so that state is left out.", "Where Zr has a partly filled d or f shell, its levels are less sure, since its structures and spins come from semilocal functionals, and a hybrid too can misplace such a shell. At a charge of −1 the extra electrons spread widely from each of the search's usual starting structures that settled in PBEsol, whose conduction band lies too low. So four distorted starting structures were relaxed again at a k-point where that band lies 0.45 eV higher. None gave a settled structure with those electrons localised in the gap. A DX centre isn't ruled out.", "These further numbers aren't settled. A state at a charge of 0 isn't counted, since some of the charge is in a band. If it is counted, then by HSE06's own states, at +1 and 0, (+1/0) lies 0.15 eV below the conduction-band bottom. The energy of so spread an electron depends on the cell. At its one k-point, the perfect crystal's lowest empty level lies 0.15 eV above the conduction-band bottom, and the electron gains up to 0.09 eV by exchange with itself."], "on_the_method": {"known_error": "Twenty donors' levels were 0.13 eV from measured ones on average, but the eight deeper than 0.1 eV were 0.3 off and the worst 1.2."}}, "run_times": {"this_property": ["Our DFT code, r²SCAN single point (11 atoms, 49 k-points): 6 s on 4 vCPUs (AMD EPYC).", "Our DFT code, HSE06 single point with band energies (11 atoms, 147 k-points, bands at 1 k-point): 1.9 min on 16 vCPUs (AMD EPYC).", "Our DFT code, r²SCAN single point with band energies (11 atoms, 144 k-points, bands at 4 k-points): 11 s on 4 vCPUs (AMD EPYC).", "Our DFT code, r²SCAN DFPT Γ-point phonons, permittivity and Born charges with their ground state (11 atoms, 128 k-points, 512-point k-mesh for the field's response in a reduced basis, 1,536-point k-mesh for the sum of the electric susceptibility): 7.8 min on 16 vCPUs (AMD EPYC).", "pydefect, finite-size charge corrections, 11 runs: 2 s each on 4 vCPUs (Intel Xeon), summing to 22 s.", "Its runs, timed or not, include those on the perfect crystal, and the semilocal search for the defect's structures."]}}